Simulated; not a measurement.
{"material": "RhSi on InP(110)", "family": "semiconductors under one contact", "design": {"semiconductor": "InP", "face": "(110)", "contact": "RhSi"}, "name": "RhSi on InP(110)", "semiconductor": "InP", "semiconductor_face": "(110)", "contact": "RhSi", "contact_structure": "FeSi type", "contact_space_group": "P2_13", "spin": "none, so any magnetic order is left out", "terminating_element": null, "segregated_element": null, "method": "Periodic cells of alternating semiconductor and contact, each with two interfaces and its own orientation of the contact, which takes the strain. The learned potential PET-MAD chose each cell's endings and arrangement. Our DFT code then relaxed all but the semiconductor's middle in r²SCAN (PAW, 480 eV). A barrier joins r²SCAN's Fermi level to the bulk's HSE06 band edges through the electrostatic potential in that middle, with spin–orbit coupling in the valence edge. It and the interface energy are means of the cell's two interfaces. The interface energy is against the bulk semiconductor and the strained contact, whose strain energy is the learned potential's, at the chemical potentials given, which are in the middle of any range that is left free, and against the pure element for any added atoms. That with no reservoir has each cell at the potentials that favour it least, of those that the two crystals allow. A relaxation has settled once its forces are under 0.12 eV/Å and the next step promises under 0.03 eV, or once they are under 0.35 eV/Å and two steps have gained under 0.03 eV.", "check_against_measurements": {"summary": "The calculated electron barriers were compared with 84 published values, for cleanly laid metals and a few silicides on 16 semiconductors, and their difference between two semiconductors under one contact was 0.42 eV off (root mean square), or 0.38 eV without two partly finished cases. Diamond, SiC, GaN and ZnO were then set aside, as their barriers had been 0.6 to 1.2 eV off in separate checks of changing the contact, and on the other eleven it was 0.30 eV off, against 0.58 eV for predicting none, with barriers that were 0.16 eV too low on average, and nearly 0.4 eV on ZnS, ZnTe and CdTe. The difference between two contacts on one III–V crystal was worse than predicting none, and so was that between two nitrides or other such compounds on Si or Ge. On Ge, counting a later comparison, six of the seven contacts that were calculated under 0.35 eV measure 0.49 to 0.60. The ordered alloys, InAs, GaSb, AlSb, AlP, BP, BAs, BeTe, CdSe, the polar faces of CdS, compound contacts on any of these but Si and Ge, hole barriers, interface energies and the effect of changing the face are unchecked.", "properties": {"electron barrier": {"bar": "missed, with an error in a change of 0.42 eV, against a bar of 0.40 and 1.50 for predicting no change, once two partly finished cases are counted", "least_change_taken_as_resolved": "0.45 eV"}}, "failed": {"a barrier's change between two contacts on one III–V crystal": "an error in a change of 0.22 eV, against a bar of 0.40 and 0.17 for predicting no change", "a barrier's change between two nitrides or other such compounds on Si or Ge": "an error in a change of 0.36 eV, against a bar of 0.40 and 0.26 for predicting no change"}}, "notes": ["every interface is clean and at 0 K; the search lets the outer 3 to 4 Å of each crystal mix, which for a reactive metal can take up most or all of the contact, as that may be only 11 Å thick", "the search is short and can miss the lowest arrangement, and the barriers have no image lowering or band bending", "the k-mesh is shifted to leave out the zone's centre, so states at a band's very edge aren't sampled; a negative barrier means that the Fermi level lies in the band, and its size is rough", "VASP supplied the band edges' small steps from the k-mesh to the true extrema, and the spin–orbit shift"], "electron_barrier_eV": 0.39, "hole_barrier_eV": 0.95, "hse06_band_gap_eV": 1.34, "interface_energy_J_per_m2": 1.1, "interface_energy_with_no_reservoir_J_per_m2": 1.72, "values_are": "means over the cells", "cells_without_a_result": 0, "barrier_standard_error_eV": 0.1, "barrier_standard_error_is": "from the 0.14 eV by which such a contact's cells usually scatter", "chemical_potentials_against_the_elements_eV": {"In": -0.38, "P": -0.38, "Rh": -0.81, "Si": -0.81}, "cells": [{"contact_face": "(110)", "contact_strains_percent": [2.9, 2.9], "area_angstrom2": 98.6, "formula": "In50P48Rh48Si39", "electron_barrier_eV": 0.38, "hole_barrier_eV": 0.96, "interface_energy_J_per_m2": 1.04, "k_mesh": [4, 2, 1], "largest_force_eV_per_angstrom": 0.089, "relaxation_settled": true, "thickest_mixed_layer_angstrom": 0.0, "contact_atoms": 87, "contact_atoms_over_3.6_angstrom_from_the_semiconductors": 53, "structure_from_the_learned_potential": {"lattice_angstrom": [[8.349, 0.0, 0.0], [0.0, 11.807, 0.0], [2.988, -5.28, 37.424]], "species": ["Si", "Si", "Si", "Si", "Si", "Si", "Si", "Si", "Si", "Rh", "Rh", "Si", "Rh", "Si", "Si", "Rh", "Rh", "Rh", "Rh", "Rh", "Rh", "Rh", "Si", "Rh", "Rh", "P", "In", "P", "In", "P", "In", "In", "In", "P", "In", "P", "In", "P", "In", "P", "P", "In", "P", "In", "P", "In", "P", "In", "P", "In", "In", "In", "In", "In", "P", "P", "P", "P", "In", "In", "In", "In", "P", "P", "P", "P", "In", "In", "In", "In", "P", "P", "P", "P", "In", "In", "In", "In", "P", "P", "P", "P", "In", "In", "In", "In", "P", "P", "P", "P", "In", "In", "In", "In", "P", "P", "P", "P", "In", "P", "In", "P", "P", "In", "P", "In", "In", "P", "In", "In", "P", "In", "P", "P", "P", "In", "In", "P", "In", "P", "In", "In", "P", "Rh", "Si", "Rh", "Rh", "Si", "Rh", "Rh", "Rh", "Rh", "Rh", "Rh", "Si", "Si", "Si", "Rh", "Rh", "Rh", "Si", "Si", "Si", "Si", "Si", "Si", "Si", "Si", "Si", "Rh", "Rh", "Rh", "Rh", "Rh", "Rh", "Rh", "Rh", "Rh", "Rh", "Rh", "Rh", "Si", "Si", "Si", "Si", "Si", "Si", "Si", "Si", "Si", "Si", "Si", "Si", "Rh", "Rh", "Rh", "Rh", "Rh", "Rh", "Rh", "Rh", "Rh", "Rh", "Rh", "Rh"], "cartesian_positions_angstrom": [[1.39, 3.881, -16.183], [4.155, 11.716, -16.112], [6.948, 7.836, -15.993], [7.88, 1.584, -15.629], [5.097, 5.568, -15.445], [2.237, 9.538, -15.351], [2.437, 6.575, -15.088], [5.207, 2.598, -15.118], [7.92, 10.536, -15.093], [3.242, 3.946, -14.673], [5.994, 0.195, -14.595], [7.966, 5.58, -14.521], [0.429, 7.845, -14.452], [2.351, 1.636, -14.529], [4.972, 9.509, -14.303], [3.194, 11.24, -13.919], [0.54, 3.352, -13.766], [0.356, 0.497, -13.722], [6.08, 7.254, -13.635], [6.086, 4.328, -13.683], [3.065, 8.229, -13.554], [6.953, 9.82, -13.118], [6.916, 2.055, -13.097], [1.789, 5.763, -12.969], [4.348, 2.076, -12.949], [2.497, 3.59, -12.496], [4.386, 5.776, -12.041], [1.317, 7.752, -11.946], [4.769, 11.04, -11.821], [7.38, 8.007, -11.824], [7.777, 5.102, -11.697], [2.139, 0.922, -11.62], [7.84, 11.524, -11.3], [5.923, 1.556, -11.137], [2.052, 8.79, -9.574], [4.132, 4.651, -9.527], [2.132, 2.978, -9.515], [4.249, 10.124, -9.477], [6.43, 8.729, -9.379], [8.3, 4.376, -9.324], [0.05, 10.347, -9.164], [6.108, 3.101, -9.151], [2.071, 7.416, -7.368], [4.166, 11.717, -7.381], [2.165, 1.526, -7.345], [4.124, 5.909, -7.322], [6.253, 7.32, -7.279], [8.366, 5.921, -7.29], [6.225, 1.434, -7.244], [0.057, 0.116, -7.203], [2.087, 2.952, -5.218], [2.087, 8.855, -5.218], [6.262, 2.952, -5.218], [6.262, 8.855, -5.218], [0.0, 10.331, -5.218], [0.0, 4.428, -5.218], [4.174, 10.331, -5.218], [4.174, 4.428, -5.218], [4.174, 5.904, -3.131], [4.174, 0.0, -3.131], [0.0, 5.904, -3.131], [0.0, 0.0, -3.131], [2.087, 1.476, -3.131], [2.087, 7.38, -3.131], [6.262, 1.476, -3.131], [6.262, 7.38, -3.131], [6.262, 8.855, -1.044], [6.262, 2.952, -1.044], [2.087, 8.855, -1.044], [2.087, 2.952, -1.044], [4.174, 4.428, -1.044], [4.174, 10.331, -1.044], [0.0, 4.428, -1.044], [0.0, 10.331, -1.044], [0.0, 0.0, 1.044], [0.0, 5.904, 1.044], [4.174, 0.0, 1.044], [4.174, 5.904, 1.044], [6.262, 7.38, 1.044], [6.262, 1.476, 1.044], [2.087, 7.38, 1.044], [2.087, 1.476, 1.044], [2.087, 2.952, 3.131], [2.087, 8.855, 3.131], [6.262, 2.952, 3.131], [6.262, 8.855, 3.131], [0.0, 10.331, 3.131], [0.0, 4.428, 3.131], [4.174, 10.331, 3.131], [4.174, 4.428, 3.131], [4.174, 5.904, 5.218], [4.174, 0.0, 5.218], [0.0, 5.904, 5.218], [0.0, 0.0, 5.218], [2.087, 1.476, 5.218], [2.087, 7.38, 5.218], [6.262, 1.476, 5.218], [6.262, 7.38, 5.218], [2.058, 8.907, 7.256], [4.196, 4.384, 7.253], [2.109, 2.967, 7.277], [8.349, 4.395, 7.291], [8.308, 10.332, 7.308], [6.287, 2.931, 7.329], [4.171, 10.344, 7.326], [6.216, 8.819, 7.365], [0.141, 0.239, 9.175], [1.879, 7.236, 9.17], [4.009, 5.824, 9.314], [4.372, 0.013, 9.413], [2.309, 1.581, 9.39], [8.158, 5.721, 9.462], [6.128, 7.274, 9.463], [6.39, 1.606, 9.517], [0.705, 10.83, 11.359], [1.549, 8.291, 11.392], [1.89, 2.683, 11.709], [8.215, 4.472, 11.728], [5.125, 10.539, 11.803], [4.13, 4.873, 11.764], [5.552, 7.342, 11.995], [6.763, 2.075, 12.127], [2.58, 10.966, 12.667], [6.177, 4.718, 12.908], [2.728, 6.286, 13.193], [0.637, 0.682, 13.198], [3.415, 8.641, 13.259], [8.028, 10.193, 13.284], [0.679, 5.107, 13.821], [3.385, 3.981, 13.815], [0.622, 7.981, 13.898], [6.219, 0.063, 13.934], [6.21, 8.925, 13.994], [3.36, 0.876, 14.055], [7.172, 6.509, 14.429], [1.557, 2.575, 14.553], [4.4, 10.46, 14.776], [7.49, 2.657, 14.764], [4.736, 6.413, 14.747], [1.791, 10.425, 14.78], [5.425, 4.11, 15.118], [2.5, 8.152, 15.361], [8.065, 0.382, 15.375], [5.254, 1.388, 15.618], [2.55, 5.172, 15.713], [8.083, 9.142, 15.757], [5.45, 8.09, 16.31], [2.556, 0.329, 16.322], [8.103, 4.26, 16.357], [0.592, 6.473, 16.33], [6.112, 10.412, 16.429], [3.267, 2.612, 16.296], [3.41, 6.981, 17.173], [0.544, 10.983, 17.223], [6.083, 3.078, 17.202], [6.159, 5.95, 17.201], [3.29, 9.957, 17.151], [0.499, 2.111, 17.239], [1.984, 4.54, 17.992], [7.545, 8.442, 17.944], [4.672, 0.648, 17.92], [4.368, 4.528, 18.012], [1.577, 8.412, 17.971], [7.086, 0.614, 18.028], [5.228, 10.159, 18.586], [2.509, 2.255, 18.563], [8.115, 6.155, 18.574], [5.329, 7.162, 19.014], [2.499, 11.162, 19.019], [8.078, 3.223, 19.146], [2.582, 6.187, 19.638], [8.11, 10.149, 19.595], [5.281, 2.287, 19.613], [3.348, 8.468, 19.584], [0.519, 0.591, 19.712], [6.116, 4.485, 19.746], [6.146, 8.97, 20.368], [3.32, 1.122, 20.457], [0.578, 5.043, 20.474], [0.534, 7.981, 20.342], [6.081, 0.132, 20.377], [3.33, 4.019, 20.485], [4.689, 6.534, 21.205], [2.017, 10.424, 21.229], [7.549, 2.568, 21.402]]}, "structure_relaxed_in_r2scan": {"lattice_angstrom": [[8.349, 0.0, 0.0], [0.0, 11.807, 0.0], [2.918, -5.388, 37.336]], "species": ["Si", "Si", "Si", "Si", "Si", "Si", "Si", "Si", "Si", "Rh", "Rh", "Si", "Rh", "Si", "Si", "Rh", "Rh", "Rh", "Rh", "Rh", "Rh", "Rh", "Si", "Rh", "Rh", "P", "In", "P", "In", "P", "In", "In", "In", "P", "In", "P", "In", "P", "In", "P", "P", "In", "P", "In", "P", "In", "P", "In", "P", "In", "In", "In", "In", "In", "P", "P", "P", "P", "In", "In", "In", "In", "P", "P", "P", "P", "In", "In", "In", "In", "P", "P", "P", "P", "In", "In", "In", "In", "P", "P", "P", "P", "In", "In", "In", "In", "P", "P", "P", "P", "In", "In", "In", "In", "P", "P", "P", "P", "In", "P", "In", "P", "P", "In", "P", "In", "In", "P", "In", "In", "P", "In", "P", "P", "P", "In", "In", "P", "In", "P", "In", "In", "P", "Rh", "Si", "Rh", "Rh", "Si", "Rh", "Rh", "Rh", "Rh", "Rh", "Rh", "Si", "Si", "Si", "Rh", "Rh", "Rh", "Si", "Si", "Si", "Si", "Si", "Si", "Si", "Si", "Si", "Rh", "Rh", "Rh", "Rh", "Rh", "Rh", "Rh", "Rh", "Rh", "Rh", "Rh", "Rh", "Si", "Si", "Si", "Si", "Si", "Si", "Si", "Si", "Si", "Si", "Si", "Si", "Rh", "Rh", "Rh", "Rh", "Rh", "Rh", "Rh", "Rh", "Rh", "Rh", "Rh", "Rh"], "cartesian_positions_angstrom": [[1.442, 3.956, -16.231], [4.207, 11.809, -16.12], [6.994, 7.875, -16.086], [7.968, 1.648, -15.638], [5.213, 5.594, -15.477], [2.308, 9.567, -15.413], [2.506, 6.528, -15.163], [5.285, 2.645, -15.173], [8.017, 10.609, -15.154], [3.306, 4.069, -14.686], [6.09, 0.335, -14.618], [8.035, 5.62, -14.556], [0.456, 7.894, -14.439], [2.434, 1.692, -14.554], [4.982, 9.541, -14.391], [3.22, 11.276, -13.97], [0.612, 3.396, -13.856], [0.425, 0.561, -13.708], [6.136, 7.32, -13.736], [6.18, 4.393, -13.661], [3.074, 8.244, -13.623], [6.976, 9.868, -13.208], [6.996, 2.117, -13.086], [1.812, 5.798, -13.005], [4.396, 2.179, -12.969], [2.55, 3.651, -12.55], [4.441, 5.781, -12.083], [1.313, 7.803, -11.993], [4.82, 11.082, -11.882], [7.37, 8.073, -11.867], [7.847, 5.164, -11.677], [2.184, 1.01, -11.632], [7.893, 11.516, -11.332], [5.942, 1.566, -11.161], [2.068, 8.798, -9.592], [4.095, 4.642, -9.542], [2.125, 2.905, -9.475], [4.25, 10.165, -9.521], [6.42, 8.758, -9.387], [8.306, 4.343, -9.327], [0.061, 10.349, -9.183], [6.079, 3.119, -9.154], [2.074, 7.426, -7.376], [4.171, 11.708, -7.385], [2.162, 1.501, -7.301], [4.12, 5.9, -7.334], [6.252, 7.325, -7.292], [8.37, 5.918, -7.305], [6.216, 1.439, -7.255], [0.044, 0.108, -7.211], [2.087, 2.952, -5.218], [2.087, 8.855, -5.218], [6.262, 2.952, -5.218], [6.262, 8.855, -5.218], [0.0, 10.331, -5.218], [0.0, 4.428, -5.218], [4.174, 10.331, -5.218], [4.174, 4.428, -5.218], [4.174, 5.904, -3.131], [4.174, 0.0, -3.131], [0.0, 5.904, -3.131], [0.0, 0.0, -3.131], [2.087, 1.476, -3.131], [2.087, 7.38, -3.131], [6.262, 1.476, -3.131], [6.262, 7.38, -3.131], [6.262, 8.855, -1.044], [6.262, 2.952, -1.044], [2.087, 8.855, -1.044], [2.087, 2.952, -1.044], [4.174, 4.428, -1.044], [4.174, 10.331, -1.044], [0.0, 4.428, -1.044], [0.0, 10.331, -1.044], [0.0, 0.0, 1.044], [0.0, 5.904, 1.044], [4.174, 0.0, 1.044], [4.174, 5.904, 1.044], [6.262, 7.38, 1.044], [6.262, 1.476, 1.044], [2.087, 7.38, 1.044], [2.087, 1.476, 1.044], [2.087, 2.952, 3.131], [2.087, 8.855, 3.131], [6.262, 2.952, 3.131], [6.262, 8.855, 3.131], [0.0, 10.331, 3.131], [0.0, 4.428, 3.131], [4.174, 10.331, 3.131], [4.174, 4.428, 3.131], [4.174, 5.904, 5.218], [4.174, 0.0, 5.218], [0.0, 5.904, 5.218], [0.0, 0.0, 5.218], [2.087, 1.476, 5.218], [2.087, 7.38, 5.218], [6.262, 1.476, 5.218], [6.262, 7.38, 5.218], [2.053, 8.888, 7.28], [4.194, 4.39, 7.248], [2.11, 2.965, 7.289], [8.36, 4.418, 7.308], [8.301, 10.323, 7.295], [6.294, 2.956, 7.319], [4.162, 10.335, 7.322], [6.21, 8.808, 7.382], [0.062, 0.25, 9.15], [1.933, 7.233, 9.227], [4.062, 5.816, 9.317], [4.353, -0.014, 9.425], [2.27, 1.551, 9.385], [8.182, 5.736, 9.505], [6.144, 7.3, 9.517], [6.331, 1.642, 9.513], [0.501, 10.741, 11.283], [1.543, 8.389, 11.39], [1.808, 2.637, 11.706], [8.192, 4.447, 11.77], [5.198, 10.524, 11.81], [4.15, 4.907, 11.794], [5.583, 7.303, 12.09], [6.801, 2.015, 12.122], [2.616, 10.945, 12.723], [6.172, 4.691, 12.985], [2.712, 6.259, 13.195], [0.764, 0.579, 13.168], [3.413, 8.652, 13.287], [8.008, 10.138, 13.271], [0.675, 5.052, 13.895], [3.375, 3.93, 13.775], [0.624, 7.902, 13.87], [6.261, 0.029, 13.93], [6.224, 8.876, 14.108], [3.427, 0.815, 14.145], [7.161, 6.46, 14.542], [1.576, 2.477, 14.588], [4.445, 10.443, 14.793], [7.496, 2.613, 14.736], [4.651, 6.358, 14.797], [1.736, 10.347, 14.82], [5.423, 4.053, 15.203], [2.527, 8.023, 15.372], [8.159, 0.265, 15.365], [5.312, 1.282, 15.671], [2.576, 5.114, 15.704], [8.116, 9.054, 15.765], [5.404, 8.09, 16.342], [2.583, 0.284, 16.349], [8.146, 4.218, 16.34], [0.659, 6.522, 16.308], [6.258, 10.524, 16.427], [3.374, 2.67, 16.285], [3.456, 6.846, 17.3], [0.69, 10.796, 17.349], [6.182, 2.91, 17.286], [6.224, 5.792, 17.072], [3.43, 9.796, 16.998], [0.6, 1.953, 17.062], [1.844, 4.463, 17.955], [7.395, 8.344, 17.913], [4.549, 0.563, 17.911], [4.355, 4.447, 17.948], [1.582, 8.401, 17.922], [7.129, 0.541, 17.934], [5.329, 10.036, 18.552], [2.538, 2.145, 18.55], [8.146, 6.046, 18.538], [5.367, 7.077, 18.947], [2.597, 11.063, 18.949], [8.118, 3.136, 19.03], [2.551, 6.164, 19.58], [8.157, 10.098, 19.573], [5.375, 2.21, 19.588], [3.467, 8.594, 19.541], [0.651, 0.7, 19.621], [6.156, 4.514, 19.658], [6.259, 8.798, 20.453], [3.471, 0.966, 20.516], [0.588, 4.901, 20.526], [0.646, 7.797, 20.141], [6.22, -0.057, 20.163], [3.361, 3.881, 20.323], [4.571, 6.446, 21.12], [1.851, 10.343, 21.139], [7.432, 2.452, 21.278]]}}, {"contact_face": "(110)", "contact_strains_percent": [2.9, 2.9], "area_angstrom2": 98.6, "formula": "In48P50Rh56Si48", "electron_barrier_eV": 0.4, "hole_barrier_eV": 0.94, "interface_energy_J_per_m2": 1.16, "k_mesh": [4, 2, 1], "largest_force_eV_per_angstrom": 0.089, "relaxation_settled": true, "thickest_mixed_layer_angstrom": 0.2, "contact_atoms": 104, "contact_atoms_over_3.6_angstrom_from_the_semiconductors": 68, "structure_from_the_learned_potential": {"lattice_angstrom": [[8.349, 0.0, 0.0], [0.0, 11.807, 0.0], [-3.051, -3.88, 39.638]], "species": ["Rh", "Rh", "Rh", "Si", "Si", "Si", "Si", "Si", "Si", "Si", "Si", "Si", "Rh", "Si", "Si", "Rh", "Rh", "Si", "Rh", "Rh", "Rh", "Rh", "Rh", "Rh", "Rh", "P", "In", "P", "In", "P", "P", "In", "P", "In", "In", "P", "P", "In", "P", "P", "In", "In", "P", "In", "P", "In", "In", "P", "In", "P", "In", "In", "In", "In", "P", "P", "P", "P", "In", "In", "In", "In", "P", "P", "P", "P", "In", "In", "In", "In", "P", "P", "P", "P", "In", "In", "In", "In", "P", "P", "P", "P", "In", "In", "In", "In", "P", "P", "P", "P", "In", "In", "In", "In", "P", "P", "P", "P", "In", "P", "In", "P", "In", "In", "P", "P", "In", "P", "In", "P", "P", "P", "In", "In", "P", "In", "In", "In", "P", "P", "In", "P", "Rh", "P", "Rh", "Rh", "Rh", "Rh", "Rh", "Rh", "Rh", "Rh", "Si", "Si", "Si", "Rh", "Si", "Si", "Si", "Si", "Si", "Si", "Si", "Si", "Rh", "Si", "Rh", "Rh", "Rh", "Rh", "Rh", "Rh", "Rh", "Rh", "Rh", "Rh", "Rh", "Si", "Si", "Si", "Si", "Si", "Si", "Si", "Si", "Si", "Si", "Si", "Si", "Rh", "Rh", "Rh", "Rh", "Rh", "Rh", "Rh", "Rh", "Rh", "Rh", "Rh", "Rh", "Si", "Si", "Si", "Si", "Si", "Si", "Si", "Si", "Si", "Si", "Si", "Si", "Rh", "Rh", "Rh", "Rh", "Rh", "Rh", "Rh", "Rh", "Rh"], "cartesian_positions_angstrom": [[4.579, 8.965, -15.8], [7.26, 5.041, -15.761], [1.682, 1.031, -15.722], [2.114, 8.923, -15.704], [4.913, 5.085, -15.688], [7.678, 1.036, -15.499], [1.322, 3.286, -15.152], [3.978, 11.13, -15.065], [6.784, 7.326, -15.02], [6.724, 10.238, -14.792], [4.02, 2.252, -14.727], [1.033, 6.376, -14.574], [3.052, 5.035, -14.214], [4.004, 7.263, -14.162], [1.297, 11.08, -14.044], [0.273, 8.879, -14.089], [5.919, 0.637, -13.891], [6.597, 3.464, -13.962], [2.988, 9.268, -13.465], [0.34, 4.42, -13.45], [5.805, 5.748, -13.363], [3.079, 0.616, -13.303], [5.855, 8.671, -13.279], [0.21, 1.47, -13.147], [4.652, 3.052, -12.7], [2.302, 4.095, -12.252], [7.716, 10.678, -12.074], [6.588, 1.88, -11.978], [4.561, 10.763, -11.862], [2.076, 1.992, -11.749], [2.24, 7.892, -11.662], [0.191, 6.27, -11.464], [6.244, 7.372, -11.446], [3.973, 5.965, -11.288], [6.371, 3.025, -9.524], [8.239, 10.322, -9.53], [0.081, 4.548, -9.44], [2.084, 8.993, -9.396], [4.246, 10.357, -9.347], [4.218, 4.386, -9.29], [2.088, 2.949, -9.315], [6.223, 8.753, -9.234], [6.294, 1.544, -7.391], [8.303, 11.78, -7.372], [2.09, 7.422, -7.344], [4.223, 0.05, -7.298], [0.042, 5.888, -7.286], [2.067, 1.42, -7.292], [4.157, 5.912, -7.26], [6.281, 7.297, -7.2], [2.087, 2.952, -5.218], [2.087, 8.855, -5.218], [6.262, 2.952, -5.218], [6.262, 8.855, -5.218], [0.0, 10.331, -5.218], [0.0, 4.428, -5.218], [4.174, 10.331, -5.218], [4.174, 4.428, -5.218], [4.174, 5.904, -3.131], [4.174, 0.0, -3.131], [0.0, 5.904, -3.131], [0.0, 0.0, -3.131], [2.087, 1.476, -3.131], [2.087, 7.38, -3.131], [6.262, 1.476, -3.131], [6.262, 7.38, -3.131], [6.262, 8.855, -1.044], [6.262, 2.952, -1.044], [2.087, 8.855, -1.044], [2.087, 2.952, -1.044], [4.174, 4.428, -1.044], [4.174, 10.331, -1.044], [0.0, 4.428, -1.044], [0.0, 10.331, -1.044], [0.0, 0.0, 1.044], [0.0, 5.904, 1.044], [4.174, 0.0, 1.044], [4.174, 5.904, 1.044], [6.262, 7.38, 1.044], [6.262, 1.476, 1.044], [2.087, 7.38, 1.044], [2.087, 1.476, 1.044], [2.087, 2.952, 3.131], [2.087, 8.855, 3.131], [6.262, 2.952, 3.131], [6.262, 8.855, 3.131], [0.0, 10.331, 3.131], [0.0, 4.428, 3.131], [4.174, 10.331, 3.131], [4.174, 4.428, 3.131], [4.174, 5.904, 5.218], [4.174, 0.0, 5.218], [0.0, 5.904, 5.218], [0.0, 0.0, 5.218], [2.087, 1.476, 5.218], [2.087, 7.38, 5.218], [6.262, 1.476, 5.218], [6.262, 7.38, 5.218], [2.053, 8.91, 7.252], [0.02, 4.426, 7.28], [6.249, 8.948, 7.285], [4.183, 4.327, 7.284], [2.049, 2.909, 7.3], [6.317, 2.912, 7.304], [4.127, 10.375, 7.368], [8.346, 10.381, 7.371], [4.151, 6.02, 9.135], [6.343, 1.234, 9.238], [-0.007, 5.99, 9.291], [6.25, 7.426, 9.334], [2.104, 7.477, 9.328], [2.004, 1.535, 9.423], [4.086, 0.047, 9.497], [0.144, 11.574, 9.7], [7.872, 4.524, 11.345], [6.016, 2.484, 11.349], [3.082, 8.66, 11.51], [1.567, 2.902, 11.588], [3.898, 5.646, 11.726], [0.944, 10.054, 11.816], [6.426, 7.449, 11.921], [4.144, 11.505, 12.148], [5.785, 4.792, 12.571], [8.133, 0.977, 12.786], [5.24, 9.623, 13.158], [3.126, 1.433, 13.313], [0.069, 5.552, 13.325], [5.847, 0.676, 13.346], [2.942, 4.468, 13.37], [8.249, 8.683, 13.397], [3.94, 7.088, 13.685], [1.264, 11.103, 13.933], [4.79, 3.02, 14.029], [1.648, 7.094, 13.994], [7.271, 10.748, 14.087], [7.308, 2.898, 14.213], [3.446, 9.345, 14.564], [1.119, 1.586, 14.666], [6.592, 5.236, 14.748], [6.322, 8.371, 14.998], [0.979, 4.25, 15.013], [3.776, 0.461, 15.222], [3.524, 5.389, 15.549], [0.793, 9.294, 15.634], [2.962, 2.992, 15.757], [6.498, 1.349, 15.804], [-0.07, 7.02, 15.729], [5.612, 10.878, 15.784], [5.47, 6.549, 16.36], [0.16, 2.518, 16.682], [2.776, 10.498, 16.477], [2.767, 7.554, 16.379], [5.751, 3.582, 16.53], [0.065, 11.416, 16.552], [6.956, 8.935, 17.361], [1.474, 5.065, 17.252], [4.332, 1.097, 17.427], [4.586, 8.963, 17.214], [7.412, 5.17, 17.315], [1.915, 1.053, 17.385], [3.777, 3.415, 17.944], [6.489, 11.216, 17.994], [0.854, 7.346, 17.901], [3.629, 6.375, 18.317], [6.53, 2.358, 18.393], [0.923, 10.308, 18.427], [6.416, 7.344, 19.026], [0.862, 3.385, 18.945], [3.714, 11.225, 19.067], [5.635, 5.126, 18.945], [0.155, 1.033, 19.082], [2.896, 8.984, 18.927], [2.845, 4.558, 19.763], [5.699, 0.611, 19.849], [0.094, 8.519, 19.806], [0.088, 5.579, 19.754], [2.94, 1.612, 19.841], [5.673, 9.501, 19.861], [4.231, 7.031, 20.581], [7.039, 3.124, 20.579], [1.647, 10.895, 20.658], [1.85, 7.036, 20.614], [4.653, 3.131, 20.644], [7.503, 10.967, 20.664], [0.998, 1.398, 21.261], [3.674, 9.33, 21.25], [6.482, 5.404, 21.203], [0.894, 4.385, 21.636], [3.693, 0.388, 21.712], [6.443, 8.307, 21.712], [3.626, 5.386, 22.26], [6.423, 1.453, 22.28], [0.955, 9.225, 22.278], [2.886, 3.135, 22.273], [5.703, 11.003, 22.3], [0.056, 7.008, 22.269], [0.07, 2.598, 23.03], [2.931, 10.445, 23.302], [5.61, 6.52, 23.104], [5.666, 3.61, 23.045], [0.186, 11.396, 23.013], [2.831, 7.62, 22.999]]}, "structure_relaxed_in_r2scan": {"lattice_angstrom": [[8.349, 0.0, 0.0], [0.0, 11.807, 0.0], [-2.997, -3.89, 39.555]], "species": ["Rh", "Rh", "Rh", "Si", "Si", "Si", "Si", "Si", "Si", "Si", "Si", "Si", "Rh", "Si", "Si", "Rh", "Rh", "Si", "Rh", "Rh", "Rh", "Rh", "Rh", "Rh", "Rh", "P", "In", "P", "In", "P", "P", "In", "P", "In", "In", "P", "P", "In", "P", "P", "In", "In", "P", "In", "P", "In", "In", "P", "In", "P", "In", "In", "In", "In", "P", "P", "P", "P", "In", "In", "In", "In", "P", "P", "P", "P", "In", "In", "In", "In", "P", "P", "P", "P", "In", "In", "In", "In", "P", "P", "P", "P", "In", "In", "In", "In", "P", "P", "P", "P", "In", "In", "In", "In", "P", "P", "P", "P", "In", "P", "In", "P", "In", "In", "P", "P", "In", "P", "In", "P", "P", "P", "In", "In", "P", "In", "In", "In", "P", "P", "In", "P", "Rh", "P", "Rh", "Rh", "Rh", "Rh", "Rh", "Rh", "Rh", "Rh", "Si", "Si", "Si", "Rh", "Si", "Si", "Si", "Si", "Si", "Si", "Si", "Si", "Rh", "Si", "Rh", "Rh", "Rh", "Rh", "Rh", "Rh", "Rh", "Rh", "Rh", "Rh", "Rh", "Si", "Si", "Si", "Si", "Si", "Si", "Si", "Si", "Si", "Si", "Si", "Si", "Rh", "Rh", "Rh", "Rh", "Rh", "Rh", "Rh", "Rh", "Rh", "Rh", "Rh", "Rh", "Si", "Si", "Si", "Si", "Si", "Si", "Si", "Si", "Si", "Si", "Si", "Si", "Rh", "Rh", "Rh", "Rh", "Rh", "Rh", "Rh", "Rh", "Rh"], "cartesian_positions_angstrom": [[4.625, 8.981, -15.802], [7.306, 5.066, -15.732], [1.71, 1.089, -15.76], [2.096, 8.94, -15.764], [4.882, 5.077, -15.711], [7.634, 1.075, -15.583], [1.242, 3.326, -15.182], [3.969, 11.14, -15.063], [6.762, 7.359, -15.066], [6.658, 10.287, -14.793], [3.854, 2.379, -14.725], [0.924, 6.334, -14.589], [2.964, 4.923, -14.262], [3.973, 7.226, -14.201], [1.257, 11.069, -14.135], [0.256, 8.851, -14.149], [5.923, 0.642, -13.897], [6.489, 3.542, -14.004], [2.985, 9.227, -13.512], [0.287, 4.373, -13.402], [5.744, 5.782, -13.415], [3.021, 0.615, -13.355], [5.856, 8.666, -13.309], [0.246, 1.36, -13.216], [4.623, 3.09, -12.684], [2.318, 4.111, -12.208], [7.739, 10.634, -12.093], [6.645, 1.964, -12.067], [4.494, 10.808, -11.892], [2.026, 2.005, -11.753], [2.269, 7.842, -11.676], [0.216, 6.257, -11.44], [6.272, 7.371, -11.468], [4.005, 5.937, -11.252], [6.404, 3.002, -9.528], [8.24, 10.324, -9.52], [0.081, 4.559, -9.419], [2.091, 8.996, -9.423], [4.255, 10.357, -9.361], [4.236, 4.348, -9.265], [2.072, 2.949, -9.315], [6.227, 8.75, -9.243], [6.299, 1.535, -7.382], [8.306, 11.778, -7.366], [2.106, 7.427, -7.354], [4.225, 0.047, -7.307], [0.052, 5.902, -7.28], [2.069, 1.423, -7.29], [4.168, 5.904, -7.267], [6.282, 7.301, -7.207], [2.087, 2.952, -5.218], [2.087, 8.855, -5.218], [6.262, 2.952, -5.218], [6.262, 8.855, -5.218], [0.0, 10.331, -5.218], [0.0, 4.428, -5.218], [4.174, 10.331, -5.218], [4.174, 4.428, -5.218], [4.174, 5.904, -3.131], [4.174, 0.0, -3.131], [0.0, 5.904, -3.131], [0.0, 0.0, -3.131], [2.087, 1.476, -3.131], [2.087, 7.38, -3.131], [6.262, 1.476, -3.131], [6.262, 7.38, -3.131], [6.262, 8.855, -1.044], [6.262, 2.952, -1.044], [2.087, 8.855, -1.044], [2.087, 2.952, -1.044], [4.174, 4.428, -1.044], [4.174, 10.331, -1.044], [0.0, 4.428, -1.044], [0.0, 10.331, -1.044], [0.0, 0.0, 1.044], [0.0, 5.904, 1.044], [4.174, 0.0, 1.044], [4.174, 5.904, 1.044], [6.262, 7.38, 1.044], [6.262, 1.476, 1.044], [2.087, 7.38, 1.044], [2.087, 1.476, 1.044], [2.087, 2.952, 3.131], [2.087, 8.855, 3.131], [6.262, 2.952, 3.131], [6.262, 8.855, 3.131], [0.0, 10.331, 3.131], [0.0, 4.428, 3.131], [4.174, 10.331, 3.131], [4.174, 4.428, 3.131], [4.174, 5.904, 5.218], [4.174, 0.0, 5.218], [0.0, 5.904, 5.218], [0.0, 0.0, 5.218], [2.087, 1.476, 5.218], [2.087, 7.38, 5.218], [6.262, 1.476, 5.218], [6.262, 7.38, 5.218], [2.052, 8.898, 7.262], [-0.001, 4.415, 7.278], [6.258, 8.93, 7.304], [4.189, 4.302, 7.271], [2.042, 2.91, 7.302], [6.316, 2.877, 7.329], [4.132, 10.364, 7.366], [8.349, 10.378, 7.377], [4.139, 5.967, 9.144], [6.337, 1.209, 9.282], [-0.038, 5.96, 9.307], [6.217, 7.409, 9.36], [2.091, 7.418, 9.307], [2.016, 1.532, 9.422], [4.075, 0.022, 9.508], [0.161, 11.578, 9.716], [7.914, 4.498, 11.378], [6.023, 2.501, 11.379], [3.051, 8.549, 11.487], [1.606, 2.882, 11.607], [3.934, 5.602, 11.756], [1.021, 10.049, 11.833], [6.401, 7.558, 11.95], [4.129, 11.515, 12.171], [5.851, 4.813, 12.624], [8.146, 1.035, 12.834], [5.278, 9.689, 13.258], [3.144, 1.441, 13.364], [0.124, 5.558, 13.362], [5.844, 0.688, 13.398], [3.008, 4.476, 13.447], [8.274, 8.728, 13.44], [3.931, 7.117, 13.629], [1.378, 11.047, 13.938], [4.818, 3.014, 14.109], [1.658, 7.15, 14.042], [7.327, 10.806, 14.163], [7.341, 2.921, 14.251], [3.382, 9.456, 14.574], [1.101, 1.536, 14.763], [6.617, 5.325, 14.794], [6.328, 8.424, 15.076], [1.001, 4.234, 15.039], [3.774, 0.456, 15.268], [3.577, 5.408, 15.602], [0.834, 9.315, 15.681], [2.92, 2.939, 15.779], [6.517, 1.382, 15.862], [-0.078, 7.007, 15.746], [5.606, 10.882, 15.83], [5.469, 6.648, 16.494], [0.108, 2.648, 16.797], [2.787, 10.585, 16.657], [2.78, 7.649, 16.291], [5.688, 3.684, 16.446], [0.082, 11.521, 16.46], [7.11, 9.006, 17.366], [1.613, 5.102, 17.254], [4.465, 1.169, 17.422], [4.629, 9.02, 17.282], [7.462, 5.145, 17.326], [1.929, 1.122, 17.394], [3.744, 3.497, 17.955], [6.505, 11.31, 18.021], [0.895, 7.399, 17.919], [3.633, 6.421, 18.306], [6.502, 2.448, 18.381], [0.881, 10.337, 18.404], [6.421, 7.342, 18.969], [0.899, 3.388, 18.979], [3.704, 11.236, 19.016], [5.605, 5.031, 18.939], [0.052, 0.893, 19.037], [2.798, 8.832, 18.914], [2.825, 4.664, 19.855], [5.607, 0.752, 19.942], [0.024, 8.613, 19.895], [0.068, 5.688, 19.632], [2.836, 1.726, 19.673], [5.594, 9.603, 19.678], [4.37, 7.09, 20.565], [7.218, 3.166, 20.531], [1.782, 10.935, 20.61], [1.882, 7.066, 20.558], [4.694, 3.126, 20.588], [7.468, 10.962, 20.592], [0.96, 1.463, 21.177], [3.685, 9.402, 21.211], [6.496, 5.445, 21.162], [0.907, 4.415, 21.555], [3.676, 0.466, 21.624], [6.428, 8.347, 21.598], [3.647, 5.373, 22.179], [6.434, 1.43, 22.226], [0.893, 9.258, 22.207], [2.876, 3.033, 22.215], [5.602, 10.891, 22.226], [0.032, 6.924, 22.213], [0.064, 2.648, 23.02], [2.817, 10.526, 23.327], [5.574, 6.594, 23.084], [5.662, 3.668, 22.88], [0.104, 11.511, 22.799], [2.801, 7.697, 22.874]]}}], "notes_on_the_results": {"notes": ["the search could add or remove atoms at the chemical potentials given, as if from a reservoir, and the interface energy includes what that gained; had the two crystals been their only source, with pure elements left over, the same cells would give 1.72 J/m², or less if those elements reacted in turn"]}, "run_times": ["structure search with the learned potential PET-MAD, 2 runs (185 to 202 atoms): 1,230 to 1,504 s each on 16 vCPUs (AMD EPYC).", "r²SCAN relaxation in our DFT code, 2 runs (185 to 202 atoms): 372 to 704 s each on 16 vCPUs (AMD EPYC).", "r²SCAN single point in our DFT code (185 atoms): 953 s on 16 vCPUs (AMD EPYC).", "r²SCAN single point in our DFT code (202 atoms): 139 s on 60 vCPUs (Intel Xeon)."]}